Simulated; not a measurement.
{"formula": "NaCuTiS3", "space_group": "Pnma", "property": "point defect", "of": {"defect": "F on S's site", "site": ["S", "4c", 0.0948, 0.25, 0.5653]}, "method": {"name": "r²SCAN supercell at one k-point, searched from several starting structures in PBEsol, corrected for its size, and set against HSE06's band edges", "program": "VASP 6.6.1, with our DFT code for the band edges and the permittivity, and pydefect 0.10.1 for the correction", "known_error": "Twenty donors' levels were 0.15 eV from measured ones on average, but the seven deeper than 0.1 eV were 0.4 off and the worst 1.4; formation energies were 0.5 eV off for Schottky and Frenkel pairs, nearly all in halides, and a like calculation of neutral oxygen vacancies was 0.8 eV off. Those tests were made without one rule that is used here: a carrier that lies mostly on two atoms is counted as deep, however far they are from the defect."}, "notes": ["Charges from +1 to −1 were calculated, in a supercell of 72 atoms whose images lie 9.6 Å apart. There, at one mean-value k-point, away from Γ, VASP relaxed twelve defect structures with PBEsol, and then, with r²SCAN, the best at each charge that the defect held. A relaxation stops, often at its first step in the second functional, once it is predicted to gain under 4 meV more in the first or 8 meV in the second, and that gain is counted. One that runs out of steps may have up to 50 meV left. The size correction (after Kumagai and Oba) uses a static permittivity of 10 to 74 by axis, from our DFT code's perturbation theory with r²SCAN. That functional gives this crystal a direct gap of only 0.29 eV, so the permittivity is a rough one, from a coarse k-mesh that avoids the points of high symmetry. Of three sites it is on the one that is lowest at a charge of +1, by 0.27 and 0.61 eV in PBEsol. Its other charges were started only there, and on another site its levels may differ.", "F₂ is taken as no richer than at 1000 K and 1 bar, and all else is at 0 K.", "Only the nearest neighbours are listed, so longer bonds may be left out.", "The remaining notes are on the crystal's structure and ground state.", "r²SCAN puts Cu's and Ag's filled d levels too high, so such a compound's gap is typically 0.6 to 1.1 eV too narrow, and can close."], "caution": "Some of these results are doubtful; see the notes after them.", "values": {"host_band_gap_eV": 0.96, "stable_charges": [1, 0], "further_charges_may_be_stable": true, "transition_levels": [{"charges": "+1/0", "above_valence_band_eV": 0.7, "below_conduction_band_eV": 0.26}], "formation_energy_with_fermi_level_at_valence_band_top_eV": {"+1": 0.14, "0": 0.84}, "formation_energy_with_fermi_level_in_mid_gap_eV": 0.62, "growth_for_these_energies": {"favours_the_defect": "most", "chemical_potentials_from_elements_at_0_K_eV": {"F": -4.18, "S": -0.99}, "in_equilibrium_with": ["elemental Cu", "solid NaF from the Materials Project", "solid CuTi₂S₄ from the Materials Project"]}, "unpaired_electrons": {"+1": 0, "0": 1}, "capture_of_a_carrier": {"charge_before": 0, "captures": "hole", "zero_phonon_line_eV": 0.7, "relaxation_energy_eV": null, "mean_phonon_energy_meV": null, "huang_rhys_factor": null, "classical_barrier_to_nonradiative_capture_eV": null, "emission_peak_if_radiative_eV": null, "emission_width_at_300_K_eV": null}}, "structure": {"cell": {"a": 12.886, "b": 3.572, "c": 9.587}, "sites": [["Na", "4c", 0.234, 0.25, 0.0421], ["Cu", "4c", 0.4885, 0.25, 0.5947], ["Ti", "4c", 0.0116, 0.25, 0.3258], ["S", "4c", 0.0948, 0.25, 0.5653], ["S", "4c", 0.3665, 0.25, 0.761], ["S", "4c", 0.401, 0.25, 0.3728]], "relaxed_in": "r²SCAN", "starting_structure": "a calculated one from the Materials Project"}, "ground_state": {"method": "r²SCAN", "program": "our DFT code", "energy_above_hull_meV_per_atom": 0, "magnetic_order": "none"}, "notes_on_the_results": {"notes": ["Aligned by the mean electrostatic potential, HSE06's valence-band top lies 0.42 eV below r²SCAN's, and its conduction-band bottom 0.24 eV above r²SCAN's, whose gap is 0.29 eV with the supercell's settings. Unless it is said below, a deep level stays put while those edges move, so its depth changes by that edge's shift.", "At a charge of +1, it has 3 Ti at 2.21 to 2.65 Å, where S had 3 Ti at 2.48 to 2.53 Å and 2 Na at 2.85 Å (of which 2 Na are now 3.28 Å away), and lies 0.5 Å off the site. At a charge of 0, with one unpaired electron and 73% of the atoms' spin on three Ti, it has 3 Ti at 2.25 to 2.63 Å, where S had 3 Ti at 2.48 to 2.53 Å and 2 Na at 2.85 Å (of which 2 Na are now 3.23 Å away), and lies 0.5 Å off the site.", "At a charge of 0 the defect can capture a hole from the valence-band top, which frees 0.70 eV. The energy that the atoms then give to phonons is uncertain, since before they move the captured carrier may lie partly in a band, so it isn't given, and nor is what follows from it. Any error in HSE06's gap passes into these energies.", "Not every starting structure settled in the search for a distortion that traps an electron at a charge of +1, so a lower state at a charge of 0 may have been missed. For the charge of 0, one electron has 61% of its orbital on two atoms, led by one of the host's Ti atoms 5.6 Å from the defect. So it is counted as deep, and isn't moved with the conduction-band bottom. Its level is fairly near that band, though, and it may really follow part of that move. At a charge of −1 the extra electrons spread widely from each of the search's usual starting structures that settled in PBEsol, whose conduction band lies too low. So four distorted starting structures were relaxed again at a k-point where that band lies 0.28 eV higher. None gave a settled structure with those electrons localised in the gap. A DX centre isn't ruled out.", "These further numbers aren't settled. At a charge of 0 the search for a trapped electron found one that is bound by 0.16 eV, but its level reached the gap's other edge, where this method can't follow it. The distortion that traps the electron costs 0.26 eV, so that its light would peak at 0.53 eV."]}, "run_times": {"this_property": ["Our DFT code, r²SCAN single point (24 atoms, 20 k-points): 12 s on 4 vCPUs (AMD EPYC).", "Our DFT code, HSE06 single point with band energies, 2 runs (24 atoms, 48 k-points): 2.6 min (bands at 1 k-point) and 3.3 min (bands at 5 k-points) on 32 vCPUs (AMD EPYC).", "Our DFT code, HSE06 single point (24 atoms, 48 k-points): 2.5 min on 32 vCPUs (AMD EPYC).", "Our DFT code, r²SCAN single point with band energies (24 atoms, 48 k-points, bands at 4 k-points): 13 s on 4 vCPUs (AMD EPYC).", "Our DFT code, r²SCAN DFPT permittivity and Born charges with their ground state (24 atoms, 24 k-points): 6.5 min on 16 vCPUs (AMD EPYC).", "Our DFT code, r²SCAN DFPT Γ-point phonons with their ground state (24 atoms, 24 k-points): 51 min on 16 vCPUs (AMD EPYC).", "pydefect, finite-size charge corrections, 19 runs: 2 to 5 s each on 4 vCPUs, summing to 62 s.", "Its runs, timed or not, include those on the perfect crystal, and any on an element, but not those behind its hull of competing phases."]}}